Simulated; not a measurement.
{"formula": "PtS2", "space_group": "Pnma", "property": "orbital make-up of the electronic states", "method": {"name": "r²SCAN, with Löwdin's projections of the states", "program": "our DFT code", "known_error": "In our tests on 61 crystals, our DFT code and VASP agreed within 0.05 eV on a centre and 1 point on a share nine times in ten, but another choice of orbitals often changes a share by 10 to 60% of itself, and typically moves a centre by 0.1 eV, or by 0.3 for an early metal's d and 0.7 for a metal's p."}, "notes": ["Our DFT code projects the states on free atoms' orbitals, made orthogonal by Löwdin's method, and our own script averages over energy, so counts and shares are approximate.", "A shell's centre is the mean energy of the middle 80% of its filled states, over all its element's atoms, and its marks are the means around their 10% and 90% points. Its count includes its share of the bonds, so a formally empty shell has one too.", "Energies are from the valence-band top, and states are counted down to −12 eV, or −17 for S 3p. A shell may have gaps between its marks, so its centre is a mean and needn't be a level. Weight in a distant band can pull a mark far out, and the centre too.", "The shares of the highest filled and the lowest empty state are means over any states that are degenerate with them. Those within 0.3 eV can differ, since a flatter band nearby can outweigh that state.", "The rest of the states lies in shells that aren't named, such as most elements' outer s, or in no orbital, as between the atoms. Most metals' empty p shells aren't projected on, so their neighbours' counts and shares take in part of that weight.", "These states are calculated without spin–orbit coupling, which would split Pt 5d."], "values": {"filled_shells": {"Pt 5d": {"electrons_per_atom": 8.2, "centre_eV": -4.4, "lower_mark_eV": -6.6, "upper_mark_eV": -1.9}, "S 3p": {"electrons_per_atom": 4.4, "centre_eV": -3.71, "lower_mark_eV": -6.8, "upper_mark_eV": -0.8}}, "shares_within_0.3_eV_of_the_valence_band_top_percent": {"S 3p": 82, "Pt 5d": 15, "the rest": 3}, "shares_within_0.3_eV_of_the_conduction_band_bottom_percent": {"S 3p": 50, "Pt 5d": 39, "the rest": 11}, "shares_of_the_highest_filled_state_percent": {"S 3p": 81, "Pt 5d": 17, "the rest": 2}, "shares_of_the_lowest_empty_state_percent": {"S 3p": 44, "Pt 5d": 44, "the rest": 13}}, "structure": {"cell": {"a": 10.856, "b": 3.563, "c": 5.787}, "sites": [["Pt", "4c", 0.1366, 0.25, 0.0775], ["S", "4c", 0.235, 0.25, 0.4511], ["S", "4c", 0.4889, 0.25, 0.7278]], "relaxed_in": "r²SCAN", "starting_structure": "a calculated one from the Open Quantum Materials Database"}, "ground_state": {"method": "r²SCAN", "program": "our DFT code", "energy_above_hull_meV_per_atom": 86, "magnetic_order": "none"}, "notes_on_the_results": {"notes": ["The remaining notes are on the crystal's structure and ground state.", "The crystal lies 86 meV per atom above another structure of this formula, a measured one (COD 1541044) in space group P-3m1.", "At its size, the gap in r²SCAN is typically 20 to 40% too narrow, by our tests, and can be under half the real one."]}, "run_times": {"this_property": ["Our DFT code, r²SCAN single point with density of states (12 atoms, 120 k-points, 800-point k-mesh for the density of states): 11 s on 16 vCPUs (AMD EPYC)."]}}